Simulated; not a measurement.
{"formula": "Na3VO4·3H2O", "space_group": "R3", "property": "infrared spectrum", "method": {"name": "r²SCAN, from the harmonic vibrations at Γ and the Born charges", "program": "dft", "known_error": "In our tests of r²SCAN on 200 measured infrared and Raman lines of 41 crystals, half of the frequencies were within 1.6% and nine in ten within 7%, soft ones worst, but no intensity was compared with a measurement."}, "notes": ["By symmetry, the optical modes are 16A + 16E, seen in both Raman and infrared spectra.", "Only a few kinds of bond are examined in naming a mode's motion, so it may also stretch others.", "The lines are at their harmonic, transverse frequencies. Stability away from Γ wasn't calculated. Intensities are areas, averaged over directions and for a mole of the formula as it's written. A relative one has the largest as 100. Brackets give the direction of the field that is absorbed. Only the main shares of the kinetic energy are given.", "Harmonic stretches of bonds to H lie several per cent above the real ones.", "The remaining notes are on the crystal's structure and ground state.", "In a chromate or an alkali metal's vanadate, the gap in r²SCAN can be too wide, as four were by 15 to 23% in our tests."], "caution": "Some of these results are doubtful; see the notes after them.", "structure": {"cell": {"a": 8.438, "c": 7.711}, "sites": [["Na", "9b", 0.0188, 0.2317, 0], ["V", "3a", 0, 0, 0.5888], ["O", "3a", 0, 0, 0.8089], ["O", "9b", 0.0831, 0.2171, 0.5048], ["O", "9b", 0.1243, 0.6891, 0.8624], ["H", "9b", 0.0145, 0.6748, 0.1863], ["H", "9b", 0.0371, 0.8336, 0.3049]], "relaxed_in": "r²SCAN", "starting_structure": "a calculated one from the Materials Project"}, "values": {"infrared_active_lines": 32, "strongest_line_cm-1": 3285, "its_intensity_km_per_mol": 4772, "total_intensity_km_per_mol": 15823, "highest_polar_longitudinal_frequency_cm-1": 3333, "lines": [{"frequency_cm-1": 125, "symmetry": "E (⊥ c)", "relative_intensity": 0, "raman_active": true, "kinetic_energy": "Na 70%, O 28%"}, {"frequency_cm-1": 145, "symmetry": "A (∥ c)", "relative_intensity": 3, "raman_active": true, "kinetic_energy": "Na 44%, O 43%"}, {"frequency_cm-1": 153, "symmetry": "E (⊥ c)", "relative_intensity": 6, "raman_active": true, "kinetic_energy": "O 44%, Na 42%"}, {"frequency_cm-1": 166, "symmetry": "A (∥ c)", "relative_intensity": 0, "raman_active": true, "kinetic_energy": "O 66%, Na 31%"}, {"frequency_cm-1": 186, "symmetry": "A (∥ c)", "relative_intensity": 0, "raman_active": true, "kinetic_energy": "Na 80%, O 19%"}, {"frequency_cm-1": 195, "symmetry": "E (⊥ c)", "relative_intensity": 0, "raman_active": true, "kinetic_energy": "O 63%, Na 26%", "motion": "shifts H₂O groups"}, {"frequency_cm-1": 207, "symmetry": "A (∥ c)", "relative_intensity": 0, "raman_active": true, "kinetic_energy": "O 52%, Na 45%"}, {"frequency_cm-1": 214, "symmetry": "E (⊥ c)", "relative_intensity": 0, "raman_active": true, "kinetic_energy": "O 50%, Na 47%"}, {"frequency_cm-1": 236, "symmetry": "A (∥ c)", "relative_intensity": 3, "raman_active": true, "kinetic_energy": "O 46%, Na 41%"}, {"frequency_cm-1": 242, "symmetry": "E (⊥ c)", "relative_intensity": 2, "raman_active": true, "kinetic_energy": "O 61%, Na 36%"}, {"frequency_cm-1": 243, "symmetry": "A (∥ c)", "relative_intensity": 0, "raman_active": true, "kinetic_energy": "O 80%", "motion": "shifts H₂O groups"}, {"frequency_cm-1": 271, "symmetry": "E (⊥ c)", "relative_intensity": 3, "raman_active": true, "kinetic_energy": "O 72%, Na 25%", "motion": "shifts H₂O groups"}, {"frequency_cm-1": 296, "symmetry": "A (∥ c)", "relative_intensity": 0, "raman_active": true, "kinetic_energy": "O 73%, Na 17%", "motion": "shifts H₂O groups"}, {"frequency_cm-1": 301, "symmetry": "E (⊥ c)", "relative_intensity": 2, "raman_active": true, "kinetic_energy": "O 74%, Na 17%", "motion": "shifts H₂O groups"}, {"frequency_cm-1": 344, "symmetry": "E (⊥ c)", "relative_intensity": 0, "raman_active": true, "kinetic_energy": "O 85%"}, {"frequency_cm-1": 381, "symmetry": "E (⊥ c)", "relative_intensity": 3, "raman_active": true, "kinetic_energy": "O 86%"}, {"frequency_cm-1": 396, "symmetry": "A (∥ c)", "relative_intensity": 2, "raman_active": true, "kinetic_energy": "O 86%"}, {"frequency_cm-1": 669, "symmetry": "E (⊥ c)", "relative_intensity": 8, "raman_active": true, "kinetic_energy": "H 85%", "motion": "turns H₂O groups"}, {"frequency_cm-1": 734, "symmetry": "A (∥ c)", "relative_intensity": 6, "raman_active": true, "kinetic_energy": "H 88%", "motion": "turns H₂O groups"}, {"frequency_cm-1": 783, "symmetry": "E (⊥ c)", "relative_intensity": 33, "raman_active": true, "kinetic_energy": "O 57%, V 29%", "motion": "stretches V–O"}, {"frequency_cm-1": 799, "symmetry": "A (∥ c)", "relative_intensity": 6, "raman_active": true, "kinetic_energy": "O 52%, H 26%, V 22%", "motion": "stretches V–O"}, {"frequency_cm-1": 825, "symmetry": "A (∥ c)", "relative_intensity": 6, "raman_active": true, "kinetic_energy": "H 51%, O 49%"}, {"frequency_cm-1": 833, "symmetry": "E (⊥ c)", "relative_intensity": 3, "raman_active": true, "kinetic_energy": "H 97%", "motion": "turns H₂O groups"}, {"frequency_cm-1": 871, "symmetry": "A (∥ c)", "relative_intensity": 13, "raman_active": true, "kinetic_energy": "O 54%, H 32%", "motion": "stretches V–O"}, {"frequency_cm-1": 947, "symmetry": "A (∥ c)", "relative_intensity": 0, "raman_active": true, "kinetic_energy": "H 96%", "motion": "turns H₂O groups"}, {"frequency_cm-1": 989, "symmetry": "E (⊥ c)", "relative_intensity": 8, "raman_active": true, "kinetic_energy": "H 95%", "motion": "turns H₂O groups"}, {"frequency_cm-1": 1657, "symmetry": "A (∥ c)", "relative_intensity": 3, "raman_active": true, "kinetic_energy": "H 94%", "motion": "bends H₂O groups"}, {"frequency_cm-1": 1701, "symmetry": "E (⊥ c)", "relative_intensity": 6, "raman_active": true, "kinetic_energy": "H 94%", "motion": "bends H₂O groups"}, {"frequency_cm-1": 3152, "symmetry": "A (∥ c)", "relative_intensity": 83, "raman_active": true, "kinetic_energy": "H 92%", "motion": "stretches O–H antisymmetrically"}, {"frequency_cm-1": 3155, "symmetry": "E (⊥ c)", "relative_intensity": 25, "raman_active": true, "kinetic_energy": "H 94%", "motion": "stretches O–H"}, {"frequency_cm-1": 3285, "symmetry": "E (⊥ c)", "relative_intensity": 100, "raman_active": true, "kinetic_energy": "H 94%", "motion": "stretches O–H"}, {"frequency_cm-1": 3315, "symmetry": "A (∥ c)", "relative_intensity": 6, "raman_active": true, "kinetic_energy": "H 95%", "motion": "stretches O–H"}]}, "ground_state": {"method": "r²SCAN", "program": "dft", "energy_above_hull_meV_per_atom": 0, "magnetic_order": "none"}, "notes_on_the_results": {"notes": ["The second strongest line, at 3152 cm⁻¹, is 83% as strong as the strongest, so a small error could make them change places.", "The Born charges, as means over directions and each element's atoms, are 1.13 for Na, 3.10 for V, −1.46 for O and 0.63 for H. A line's dipole needn't follow from the mean Born charges, since their principal values run from −3.00 to −0.81 for O and from 0.20 to 1.38 for H."]}, "run_times": {"this_property": ["r²SCAN DFPT Γ-point phonons, permittivity and Born charges with their ground state (17 atoms, 4×4×4 k-mesh, further k-points of its own for the field's response): 22 s on 16 vCPUs (AMD EPYC)."]}}